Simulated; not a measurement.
{"formula": "YSc3Zn4", "space_group": "P4/mmm", "property": "Bader charges", "method": {"name": "r²SCAN, with Bader's analysis of the density", "program": "our DFT code", "known_error": "In our tests on over 100 crystals, our DFT code's and VASP's mean charges of an element differed by 0.01 e in the median, and by about 0.3 e at most, in perchlorates, where our DFT code's match a calculation with all the electrons."}, "notes": ["A Bader charge is not an oxidation state: in a salt it's usually smaller, and in an alloy it also counts how the atoms share the space.", "Our own script averages the atoms' charges, and gives any maximum of the density on a bond between two like atoms of a non-metal or metalloid to those atoms.", "Electrons between the atoms, as in an electride, count as an atom's unless the density has a maximum there."], "structure": {"cell": {"a": 4.794, "c": 6.795}, "sites": [["Y", "1a", 0, 0, 0], ["Sc", "1b", 0, 0, 0.5], ["Sc", "1c", 0.5, 0.5, 0], ["Sc", "1d", 0.5, 0.5, 0.5], ["Zn", "4i", 0, 0.5, 0.2669]], "relaxed_in": "r²SCAN", "starting_structure": "a calculated one from the Alexandria database"}, "values": {"mean_charges_e": {"Y": 1.48, "Sc": 1.44, "Zn": -1.45}, "mean_basin_volumes_Å3": {"Y": 16.6, "Sc": 12.6, "Zn": 25.4}}, "ground_state": {"method": "r²SCAN", "program": "our DFT code", "energy_above_hull_meV_per_atom": 14, "magnetic_order": "none"}, "run_times": {"this_property": ["Our DFT code, r²SCAN single point with Bader charges (8 atoms, 576 k-points): 24 s on 4 vCPUs (AMD EPYC)."]}}